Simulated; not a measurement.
{"formula": "Ac3NiGa2O9", "space_group": "P-3m1", "property": "magnetic ground state among collinear orders", "method": {"name": "r²SCAN+U (U = 2.4 eV on Ni)", "program": "dft", "known_error": "On oxides and halides with a U in our tests, it told rightly whether a magnet has a net moment or is an antiferromagnet in 158 of 184, missed measured ordered moments by 0.3 μB on average, and gave an order to 10 of 11 that really have none."}, "notes": ["The moments are spins alone, and a site's is that within a sphere whose radius is about 0.4 of its atom's shortest bond.", "A label such as O2 counts that element's sites, in the structure's order.", "The values with spin–orbit coupling rest on a further run, with no atom moved and the spins started along c. All the others leave it out.", "The polarisation is averaged over about 0.1 eV."], "caution": "Some of these results are doubtful; see the notes after them.", "values": {"magnetic_order": "ferromagnetic", "kind_of_order_is_decided_in_this_method": true, "net_moment_μB_per_formula_unit": 1.0, "magnetisation_T": 0.064, "site_moments_μB": {"Ni": 1.25, "O2": -0.05}, "spin_polarisation_at_fermi_level_percent": 100, "whole_band_gap_of_the_insulating_spin_eV": 3.35, "with_spin_orbit": {"sizes_of_spin_moments_μB": {"Ni": 1.24}, "net_spin_moment_μB_per_formula_unit": 1.0}, "without_it_on_the_same_k_points": {"sizes_of_spin_moments_μB": {"Ni": 1.25}, "net_spin_moment_μB_per_formula_unit": 1.0}, "list_of_orders": [{"order": "parallel spins", "energy_meV_per_magnetic_atom": 0}, {"order": "spins opposed in none of the Ni–Ni pairs at 5.56 Å and all at 6.82 Å", "energy_meV_per_magnetic_atom": 13.6}, {"order": "spins opposed in 1/3 of the Ni–Ni pairs at 5.56 Å and none at 6.82 Å", "energy_meV_per_magnetic_atom": 53}, {"order": "spins opposed in 2/3 of the Ni–Ni pairs at 5.56 Å and all at 6.82 Å", "energy_meV_per_magnetic_atom": 117}]}, "structure": {"cell": {"a": 5.559, "c": 6.824}, "sites": [["Ni", "1a", 0, 0, 0], ["Ga", "2d", "1/3", "2/3", 0.3361], ["Ac", "1b", 0, 0, 0.5], ["Ac", "2d", "1/3", "2/3", 0.839], ["O", "3f", 0.5, 0, 0.5], ["O", "6i", 0.1674, 0.8326, 0.1663]], "relaxed_in": "r²SCAN+U (U = 2.4 eV on Ni)", "starting_structure": "a calculated one from the Alexandria database"}, "ground_state": {"method": "r²SCAN+U", "program": "dft", "energy_above_hull_meV_per_atom": 20}, "notes_on_the_results": {"notes": ["By their coarse meshes of k-points, the list's energies can be several meV off.", "This is the lowest state found from six collinear starts. The list's distances and energies, per Ni, are from rougher runs with fewer k-points, on the structure relaxed from parallel spins. With the full k-points, and relaxed only where that promised a gain, the best other state lies 11.9 meV per Ni higher. The list leaves out further states, from +118 up.", "The Ni ions lie on a symmetry axis and, by a rough count from the net moment, may have their d level partly filled, and no run started from a Jahn–Teller distortion that alternates from ion to ion. So r²SCAN+U could have missed a gap that needs such a distortion, or an order of the orbitals or charges.", "The electrons with a U may settle in several states, and this is the lowest that a search found in this cell.", "The ground state's Fermi level lies about 0.5 eV below a gap of about 2.0 eV, with 1 hole between them for every 15 atoms. It is a half-metal, with its gap in the minority spin.", "The crystal comes out as a metal with its U, which suits insulators: a U favours moments, and an order of charges or orbitals that would open a gap can be missed."]}}